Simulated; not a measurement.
{"formula": "In2Ta3Cl9", "space_group": "C2/m", "property": "relaxed structure and formation energy", "method": {"name": "r²SCAN+rVV10", "program": "dft", "known_error": "On compounds with a large volume per atom in our tests, it missed measured formation enthalpies by 0.06 eV per atom and volumes by 1.7% on average. Its competing phases and elements may have used any of our builds. Put on one zero, their energies agreed within 0.13 meV per atom in nine of ten, but about one magnetic run in fifty ended in another state."}, "notes": ["A learned potential took the relaxation's first steps, and DFT finished it. No distortion of lower symmetry was looked for, except any that an order of spins or orbitals brings, so the crystal may be unstable against one.", "The values with spin–orbit coupling rest on a further run, with no atom moved. All the others leave it out.", "The hull is built from a list of measured and predicted phases of these elements, in the same method. Most of those were relaxed by a learned potential and then loosely by DFT, which in a few left the potential's cell as it was.", "In our tests the cohesive energies of 22 transition metals missed by 0.4 eV per atom on average, and a compound carries its elements' errors in proportion.", "A label such as Ta1 counts that element's sites, in the structure's order.", "The formation energy is relative to fcc In, bcc Ta and Cl₂ molecules.", "Our list of phases has no other structure of this formula, so none was compared.", "The gap of a halide in r²SCAN+rVV10 is typically 25 to 35% too narrow, by our tests.", "With spin–orbit coupling a gap in r²SCAN+rVV10 is usually too narrow, so it needn't be nearer the real one than the gap without."], "values": {"formation_energy_eV_per_atom": -1.423, "energy_above_hull_meV_per_atom": 0, "cohesive_energy_eV_per_atom": 4.43, "band_gap_eV": 1.27, "gap_is_direct": false, "least_direct_gap_eV": 1.4, "density_g_per_cm3": 5.24, "volume_Å3_per_atom": 24.73, "magnetic_order": "none", "formation_energy_with_spin_orbit_eV_per_atom": -1.417, "band_gap_with_spin_orbit_eV": 1.15, "least_direct_gap_with_spin_orbit_eV": 1.29, "dimensions_of_bonding": 3, "is_polar": false, "nearest_neighbours_Å": {"Ta–Cl": 2.46, "In–Cl": 2.9}, "neighbours": {"In": "4 Cl at 2.90 to 3.40 Å [InCl₄, all to one side, with angles of 62 to 127°; 4 more Cl at 3.50 to 3.59 Å]", "Ta1 and Ta2": "5 Cl at 2.46 to 2.62 Å and 4 Ta at 2.86 to 2.88 Å", "Cl1": "2 Ta at 2.46 Å (71° apart) and 2 In at 3.40 Å", "Cl2, Cl4 and Cl6": "2 Ta at 2.46 to 2.48 Å (70 to 72° apart)", "Cl3 and Cl5": "1 Ta at 2.58 to 2.62 Å and 2 In at 2.90 to 3.04 Å"}, "lowest_mixture_of_other_formulas": [{"formula": "Ta2Cl5", "space_group": "Ia-3d", "share_of_atoms": 0.75, "formation_energy_eV_per_atom": -1.591, "structure_is_from": "the Materials Project"}, {"formula": "In7Cl9", "space_group": "Pa-3", "share_of_atoms": 0.191, "formation_energy_eV_per_atom": -1.137, "structure_is_from": "the Materials Project"}, {"formula": "In", "share_of_atoms": 0.059}], "energy_above_that_mixture_meV_per_atom": -13}, "structure": {"cell": {"a": 11.067, "b": 14.834, "c": 9.483, "beta": 117.2}, "sites": [["In", "8j", 0.1007, 0.1477, 0.34], ["Ta", "4i", 0.3992, 0, 0.1345], ["Ta", "8j", 0.1274, 0.4035, 0.1417], ["Cl", "4g", 0, 0.2686, 0], ["Cl", "4i", 0.1908, 0, 0.6609], ["Cl", "4i", 0.2698, 0, 0.3022], ["Cl", "8j", 0.033, 0.3838, 0.3294], ["Cl", "8j", 0.2096, 0.2218, 0.6745], ["Cl", "8j", 0.2288, 0.1163, 0.9908]], "relaxed_in": "r²SCAN+rVV10", "before_relaxation": {"source": "a calculated one from the Materials Project", "space_group": "C2/m", "cell": {"a": 10.938, "b": 15.553, "c": 9.625, "beta": 117.02}, "sites": [["In", "8j", 0.1101, 0.1526, 0.3385], ["Ta", "4i", 0.3967, 0, 0.1314], ["Ta", "8j", 0.1283, 0.4077, 0.1402], ["Cl", "4g", 0, 0.2785, 0], ["Cl", "4i", 0.1891, 0, 0.6646], ["Cl", "4i", 0.2645, 0, 0.2969], ["Cl", "8j", 0.0311, 0.3889, 0.3239], ["Cl", "8j", 0.2057, 0.2122, 0.6759], ["Cl", "8j", 0.2241, 0.1112, 0.989]]}}, "notes_on_the_results": {"notes": ["Through its 4 Cl, In shares edges with 1 In and 1 Ta, and corners with 2 In (In–Cl–In 94 to 116°) and 3 Ta. Through its 5 Cl, Ta1 shares corners with 2 In and 4 Ta (Ta–Cl–Ta 71 to 72°). Through its 5 Cl, Ta2 shares an edge with 1 In, and corners with 2 In and 4 Ta (Ta–Cl–Ta 70 to 72°).", "No lower state came from starting with parallel or opposed spins.", "The band gap is indirect, from Γ to a point near k = (0.55, 0, 0.23). The least direct gap lies at Γ. Here k is in the reciprocal axes of the conventional cell."]}, "run_times": {"relaxation_and_ground_state": ["r²SCAN+rVV10 single point, 2 runs (28 atoms, spin-polarised): 14 s (16 k-points) and 21 s (12 k-points, light settings) on 16 vCPUs (AMD EPYC).", "r²SCAN+rVV10 single point, 2 runs (28 atoms, 12 k-points): 17 s (light settings) and 18 s on 4 vCPUs (AMD EPYC).", "r²SCAN+rVV10 relaxation, 2 runs (28 atoms): 17 s (60 k-points, 2 steps) and 23 s (16 k-points, 9 steps) on 16 vCPUs (AMD EPYC).", "r²SCAN+rVV10 single point with band energies, 2 runs (28 atoms, 16 k-points): 11 s (bands at 15 k-points) and 19 s (bands at 45 k-points) on 16 vCPUs (AMD EPYC).", "r²SCAN+rVV10+SOC single point with band energies, 2 runs (28 atoms, 12 k-points): 29 s (with a search for the band edges over many further k-points) and 33 s (bands at 10 k-points) on 16 vCPUs (AMD EPYC).", "Together these used 47 vCPU-minutes."]}}